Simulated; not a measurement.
{"formula": "TbCr4Al8", "space_group": "I4/mmm", "property": "orbital make-up of the electronic states", "method": {"name": "r²SCAN, with Löwdin's projections of the states", "program": "our DFT code", "known_error": "In our tests on 61 crystals, our DFT code and VASP agreed within 0.05 eV on a centre and 1 point on a share nine times in ten, but another choice of orbitals often changes a share by 10 to 60% of itself, and typically moves a centre by 0.1 eV, or by 0.3 for an early metal's d and 0.7 for a metal's p."}, "notes": ["Our DFT code projects the states on free atoms' orbitals, made orthogonal by Löwdin's method, and our own script averages over energy, so counts and shares are approximate.", "A shell's centre is the mean energy of the middle 80% of its filled states, over all its element's atoms, and its marks are the means around their 10% and 90% points. Its count includes its share of the bonds, so a formally empty shell has one too.", "Energies are from the Fermi level, and states are counted down to −17 eV. A shell may have gaps between its marks, so its centre is a mean and needn't be a level. Weight in a distant band can pull a mark far out, and the centre too.", "Densities of states are of both spins, and are converged to about 5%, except beside narrow peaks and in dips. Those at the Fermi level are averaged over about 0.1 eV, so beside a steep edge they take in its tail.", "The rest of the states lies in shells that aren't named, such as most elements' outer s, or in no orbital, as between the atoms. Most metals' empty p shells aren't projected on, so their neighbours' counts and shares take in part of that weight.", "The d shell of Tb is wide enough to take in part of the neighbours' states, so its weight in the filled states and at the Fermi level can be too high.", "The remaining notes are on the crystal's structure and ground state.", "Tb is calculated as trivalent, with its 4f electrons held in the core, so their moment and levels are left out. Its PAW file is pslibrary's, regenerated with an added f projector that was set by agreement with VASP.", "r²SCAN can give a metal moments that are too large, or that the real one lacks, and can choose the wrong order."], "structure": {"cell": {"a": 9.017, "c": 5.19}, "sites": [["Tb", "2a", 0, 0, 0], ["Cr", "8f", 0.25, 0.25, 0.25], ["Al", "8i", 0.3488, 0, 0], ["Al", "8j", 0.2745, 0.5, 0]], "relaxed_in": "r²SCAN", "starting_structure": "a calculated one from the Materials Project"}, "values": {"filled_shells": {"Tb 5d": {"electrons_per_atom": 2.3, "centre_eV": -2.46, "lower_mark_eV": -5.9, "upper_mark_eV": -0.6}, "Cr 3d": {"electrons_per_atom": 5.1, "centre_eV": -2.45, "lower_mark_eV": -4.3, "upper_mark_eV": -1.1}, "Al 3p": {"electrons_per_atom": 2.2, "centre_eV": -3.64, "lower_mark_eV": -7.6, "upper_mark_eV": -1.0}}, "states_at_the_fermi_level_per_eV_per_atom": 0.28, "mean_states_per_eV_per_atom_in_ranges_from_the_fermi_level": {"−1.5 to 0 eV": 0.4, "−0.3 to 0 eV": 0.24, "0 to 0.3 eV": 0.28, "0 to 1.5 eV": 0.66}, "shares_at_the_fermi_level_percent": {"Cr 3d": 45, "Al 3p": 31, "Tb 5d": 12, "the rest": 13}, "states_at_the_fermi_level_per_eV_per_atom_of_its_element": {"Tb 5d": 0.41, "Cr 3d": 0.4, "Al 3p": 0.14}}, "ground_state": {"method": "r²SCAN", "program": "our DFT code", "energy_above_hull_meV_per_atom": 0, "magnetic_order_without_4f_moments": "antiferromagnetic"}, "notes_on_the_results": {"notes": ["Within 1.5 eV of the Fermi level the density of states, per eV and atom and averaged over about 0.1 eV, is highest (1.04) at the upper end of that range. Within 1.5 eV of the Fermi level it is lowest (0.23) at −0.20 eV."]}, "run_times": {"this_property": ["Our DFT code, r²SCAN single point with density of states (26 atoms, 112 k-points, 832-point k-mesh for the density of states, spin-polarised): 58 s on 16 vCPUs (AMD EPYC)."]}}